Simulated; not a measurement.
{"subject": "GaP with Te on 3.12% of the P sites (7.7×10²⁰ cm⁻³)", "series": ["Dopants on 3.12% of the P sites of GaP (7.7×10²⁰ cm⁻³)", "Te on P in GaP"], "host": {"name": "GaP", "space_group": "F-43m", "conventional_vectors_ang": {"a": [5.452, 0.0, 0.0], "b": [0.0, 5.452, 0.0], "c": [0.0, 0.0, 5.452]}, "about": "Its lattice was relaxed beforehand in our DFT code, with r²SCAN.", "conduction_edge_at": "0.86 of the way from Γ to X", "valence_edge_at": "Γ"}, "cell": {"about": "One neutral dopant in a periodic cell with the undoped lattice, so the dopants form an ordered array, all of them substitutional, with no pairs, clusters or compensating defects. It doesn't show whether so much can be dissolved, or how much of it would be active in a real sample. In particular, one neutral dopant can't form a negative DX centre by taking another's electron.", "formula": "Ga32P31Te", "nearest_dopants_apart_ang": 10.9, "vectors_ang": [[10.904, 0.0, 0.0], [0.0, 10.904, 0.0], [0.0, 0.0, 10.904]]}, "structure": {"method": "r²SCAN in VASP 6.6.1 (our patched build), on a k-mesh of 3×3×3, through Γ, with our own optimiser. PBEsol first relaxed 6 starts with no symmetry in a cell of 64 atoms: the dopant on its site, with its neighbours moved out or in, with a bond broken in either of two ways, and shaken. r²SCAN then relaxed the lowest few there, each with the symmetry that it nearly had, and the best once more with no symmetry and a bond stretched. A form with less symmetry is taken only if it's lower by about 0.03 eV. In r²SCAN, a dopant whose valence differs from the replaced atom's began with a moment, and unless one is given lost it, or was lower without it. A hybrid's own relaxation, which wasn't run, might trap a carrier that this leaves free.", "site": "P site, beside 4 Ga", "point_group": "-43m", "keeps_the_site's_symmetry": true, "dopant's_move_ang": 0.0, "bonds_ang": ["Ga 2.634", "Ga 2.634", "Ga 2.634", "Ga 2.634"], "the_replaced_atom's_bonds_ang": ["Ga 2.361", "Ga 2.361", "Ga 2.361", "Ga 2.361"], "atoms_near_the_dopant_ang": ["Te 0.000 0.000 0.000", "Ga 1.521 1.521 -1.521", "Ga 1.521 -1.521 1.521", "Ga -1.521 1.521 1.521", "Ga -1.521 -1.521 -1.521", "P 0.012 2.759 2.759", "P -0.012 2.759 -2.759", "P -0.012 -2.759 2.759", "P 0.012 -2.759 -2.759", "P 2.759 0.012 2.759", "P 2.759 -0.012 -2.759", "P 2.759 2.759 0.012", "P 2.759 -2.759 -0.012", "P -2.759 -0.012 2.759", "P -2.759 0.012 -2.759", "P -2.759 2.759 -0.012", "P -2.759 -2.759 0.012"]}, "lattice_strain": {"method": "r²SCAN in VASP 6.6.1 (our patched build): the doped cell's stress, less the undoped cell's and corrected for the plane waves' cutoff and the forces left on its atoms, over the host's stiffness. This is the strain that would free the cell, to first order, averaged over the dopant's orientations. It includes the free carriers' own effect. The bands below are at the undoped lattice, and the gap's further change is the undoped host's under this strain, in r²SCAN.", "known_error": "Against measured lattices, for 17 dopants in Si, Ge, diamond, GaAs, GaSb and two oxides, the median error in the strain over the dopants' density was 0.25 Å³, or 9%, with every sign right, which passed our check. In those oxides, Nb's in SrTiO₃ was 1% too large, and Sn's in In₂O₃ 37% too small. It has no layered host. ", "mean_linear_strain_percent": 0.361, "linear_strain_over_the_dopants'_density_ang3": 4.67, "gap's_further_change_eV": 0.018}, "bands": {"method": "Each method is a self-consistent run in VASP 6.6.1 (our patched build) on the structure above, with a Gaussian smearing of 0.08 eV and no spin–orbit coupling. Our own script unfolds its orbitals by projecting them on the host's Bloch states. A doped cell's band edge is where most of the weight of the host's edge state has gone, so the dopant's own states may lie in the gap beyond it. Where the dopant splits degenerate states, an edge or valley is the mean of those that fold onto one k-point of the cell. Changes are from the same cell with no dopant, and an edge's own shift is against the mean potential at the cores of the host's atoms beyond the dopant's neighbours. A share on an atom is that of the weight within all the atoms' spheres. Carriers count as free where over half of their orbital (or 35%, if that gives a whole number of them) lies on the host's few states nearest the edge, or nearly all on its nearest dozen, and the edge itself holds some. Two filled orbitals that share one such state evenly count as one. The plane waves reach 430 eV, with the PAW files Ga_d_GW, P_GW and Te_GW. The undoped host's Fermi surface for that many carriers comes from fine k-meshes of its primitive cell, in the same method, at 0 K, and gives the rigid bands' values. The unfolded band's shift and slope at 4 pairs of k-points then give the values with the dopant, and those with the same carriers in a uniform background in its place. Those points lie away from the array's Bragg planes, on HSE06's surface for the nearest of 0.5, 1, 2 or 3 carriers in the cell. An ordered array also slows an orbital just by mixing in the host's states that it folds nearby, as a random alloy wouldn't. So the slope is divided by that which the same mixture of up to 14 of the nearest would have in the rigid bands. The Fermi level and the edges keep the array's repulsion between those states, except among nearly level ones, whose mean is taken. The optical mass is ne²/ε₀ωp², with ωp unscreened, so a measured plasma edge lies lower by about √ε∞. It has no enhancement by phonons. None of these functionals has the carriers' dynamical screening, which narrows a real doped crystal's gap, and only the hybrid has part of their exchange. The array folds host states near the conduction edge onto each other, and the dopant's self-consistent potential mixes them. The scattering potential is the root-mean-square matrix element between those that first become nearly level, about 0.03 eV from the edge and 1.15 Å⁻¹ apart, times the cell's volume. Where a second band is nearly level at the same wavevector, the mean includes the element with it too, which may be zero by symmetry. In the Born approximation the rate of scattering between them goes as its square. It isn't a mobility, and says nothing of scattering between other states. It's left out where the dopant mixes them strongly with further levels.", "known_error": "The masses missed our check against measured plasma energies: for 10 pairs of host and dopant, HSE06's median error was 32%, and the meta-GGAs' 19 to 34%. In HSE06, Mo in In₂O₃ got no mass, and counts as a miss. P in Ge was within 1%, Sn in In₂O₃ about 10% too light, C in GaAs 45% too heavy, and Nb in SrTiO₃ 65% too light. Two labs' masses for Al in ZnO themselves differ by a factor of 1.8. The rise of the absorption edge, or of the Fermi level over the valence edge, missed our check: for 10 donors in oxides and GaN, HSE06's was always above the measured one, by a median of 0.24 eV, or 82%, and the meta-GGAs' by 0.23 to 0.29 eV. It had the right order in 39 of the 41 pairs of one lab's samples that differ by over 0.05 eV. The gap's narrowing by carriers missed our check: for Si in β-Ga₂O₃ and Zn in GaAs, HSE06 gave only about 12% of that inferred from measurements, and the meta-GGAs about 5%. In our tests on F in ZnO and Al in Si, a cutoff of 620 eV with finer grids moved the meta-GGAs' change of gap, Fermi level and mass by at most 1%. For Al in 54 atoms of Si, a finer k-mesh moved HSE06's by 3%, 1% and under 1%. The array's shape matters. For 147 dopants in two shapes of cell, scaled to one concentration, r²SCAN's change of gap differed by a median of 0.012 eV (28% of it), and for one in ten by over 0.04 eV, or more than its own size. Between two shapes of cell, for 120 donors and acceptors in r²SCAN, the dopant's effect on the Fermi level differed by a median of 0.006 eV (2% of its depth), and for one in ten by over 0.04 eV (9%). Its effect on the mass differed by under 4% of the mass for nine in ten. ", "HSE06, a screened hybrid": {"k_mesh": "2×2×2, shifted off Γ", "spin": "It was run without spin.", "outcome": "Each dopant gives 1 free electron to the host's conduction band, or 7.7×10²⁰ cm⁻³.", "undoped_gap_eV": 2.262, "gap_change_eV": -0.069, "conduction_edge": {"shift_eV": -0.097, "weight_kept_percent": 90, "on_the_dopant_percent": 3.0}, "valence_edge": {"shift_eV": -0.028, "weight_kept_percent": 99, "on_the_dopant_percent": 3.6}, "next_valleys": [{"band": "conduction", "at": "L", "from_the_edge_when_undoped_eV": 0.24, "change_eV": 0.061}, {"band": "conduction", "at": "Γ", "from_the_edge_when_undoped_eV": 0.508, "change_eV": 0.076}], "free_electrons": {"with_the_dopant": {"fermi_level_above_the_conduction_edge_eV": 0.239, "fermi_level_above_the_valence_edge_eV": 2.431, "optical_mass_in_electron_masses": 0.405, "unscreened_plasma_energy_eV": 1.62}, "undoped_in_a_uniform_background": {"gap_change_eV": -0.03, "fermi_level_above_the_conduction_edge_eV": 0.232, "optical_mass_in_electron_masses": 0.415, "unscreened_plasma_energy_eV": 1.6}, "undoped_with_rigid_bands": {"fermi_level_above_the_conduction_edge_eV": 0.228, "optical_mass_in_electron_masses": 0.418, "unscreened_plasma_energy_eV": 1.59, "states_at_the_fermi_level_per_eV_cm3": 5.3e+21}}, "band_at_the_fermi_surface": {"slope_over_the_undoped_band's": 1.03, "at_each_pair_of_k_points": [1.06, 1.03, 1.03, 1.03], "with_only_the_seven_nearest_put_down_to_the_array": 1.03, "with_the_array's_own_slowing": 0.93, "weight_kept_percent": 88, "on_the_dopant_percent": 2.8, "mostly_in_its_shell": "s", "on_the_replaced_atom_when_undoped_percent": 1.2}, "scattering_potential_for_electrons_eV_ang3": 110.0}, "r²SCAN, a meta-GGA": {"k_mesh": "6×6×6, shifted off Γ", "spin": "It was run without spin.", "outcome": "Each dopant gives 1 free electron to the host's conduction band, or 7.7×10²⁰ cm⁻³.", "undoped_gap_eV": 1.85, "gap_change_eV": -0.038, "conduction_edge": {"shift_eV": -0.069, "weight_kept_percent": 94, "on_the_dopant_percent": 2.7}, "valence_edge": {"shift_eV": -0.031, "weight_kept_percent": 99, "on_the_dopant_percent": 3.4}, "next_valleys": [{"band": "conduction", "at": "L", "from_the_edge_when_undoped_eV": 0.184, "change_eV": 0.034}, {"band": "conduction", "at": "Γ", "from_the_edge_when_undoped_eV": 0.486, "change_eV": 0.032}], "free_electrons": {"with_the_dopant": {"fermi_level_above_the_conduction_edge_eV": 0.218, "fermi_level_above_the_valence_edge_eV": 2.03, "optical_mass_in_electron_masses": 0.413, "unscreened_plasma_energy_eV": 1.6}, "undoped_in_a_uniform_background": {"gap_change_eV": -0.009, "fermi_level_above_the_conduction_edge_eV": 0.216, "optical_mass_in_electron_masses": 0.417, "unscreened_plasma_energy_eV": 1.6}, "undoped_with_rigid_bands": {"fermi_level_above_the_conduction_edge_eV": 0.215, "optical_mass_in_electron_masses": 0.417, "unscreened_plasma_energy_eV": 1.6, "states_at_the_fermi_level_per_eV_cm3": 6.6e+21}, "rigid_bands'_change_with_spin_orbit_coupling": {"fermi_level's_depth_eV": 0.0, "optical_mass_percent": 0}}, "band_at_the_fermi_surface": {"slope_over_the_undoped_band's": 1.01, "at_each_pair_of_k_points": [1.02, 1.01, 1.01, 1.01], "with_only_the_seven_nearest_put_down_to_the_array": 1.01, "with_the_array's_own_slowing": 0.94, "weight_kept_percent": 92, "on_the_dopant_percent": 2.6, "mostly_in_its_shell": "p", "on_the_replaced_atom_when_undoped_percent": 1.2}, "scattering_potential_for_electrons_eV_ang3": 98.0}, "TASK, a meta-GGA made for band gaps": {"k_mesh": "6×6×6, shifted off Γ", "spin": "It was run without spin.", "outcome": "Each dopant gives 1 free electron to the host's conduction band, or 7.7×10²⁰ cm⁻³.", "undoped_gap_eV": 2.371, "gap_change_eV": -0.06, "conduction_edge": {"shift_eV": -0.086, "weight_kept_percent": 95, "on_the_dopant_percent": 2.5}, "valence_edge": {"shift_eV": -0.026, "weight_kept_percent": 99, "on_the_dopant_percent": 3.3}, "next_valleys": [{"band": "conduction", "at": "L", "from_the_edge_when_undoped_eV": 0.232, "change_eV": 0.043}, {"band": "conduction", "at": "Γ", "from_the_edge_when_undoped_eV": 0.797, "change_eV": 0.094}], "free_electrons": {"with_the_dopant": {"fermi_level_above_the_conduction_edge_eV": 0.231, "fermi_level_above_the_valence_edge_eV": 2.541, "optical_mass_in_electron_masses": 0.396, "unscreened_plasma_energy_eV": 1.64}, "undoped_in_a_uniform_background": {"gap_change_eV": -0.023, "fermi_level_above_the_conduction_edge_eV": 0.225, "optical_mass_in_electron_masses": 0.4, "unscreened_plasma_energy_eV": 1.63}, "undoped_with_rigid_bands": {"fermi_level_above_the_conduction_edge_eV": 0.22, "optical_mass_in_electron_masses": 0.399, "unscreened_plasma_energy_eV": 1.63, "states_at_the_fermi_level_per_eV_cm3": 6.2e+21}}, "band_at_the_fermi_surface": {"slope_over_the_undoped_band's": 1.01, "at_each_pair_of_k_points": [1.03, 1.0, 1.0, 1.01], "with_only_the_seven_nearest_put_down_to_the_array": 1.0, "with_the_array's_own_slowing": 0.94, "weight_kept_percent": 92, "on_the_dopant_percent": 2.4, "mostly_in_its_shell": "p", "on_the_replaced_atom_when_undoped_percent": 1.2}, "scattering_potential_for_electrons_eV_ang3": 120.0}, "LAK, a meta-GGA made for gaps and bonding": {"k_mesh": "6×6×6, shifted off Γ", "spin": "It was run without spin.", "outcome": "Each dopant gives 1 free electron to the host's conduction band, or 7.7×10²⁰ cm⁻³.", "undoped_gap_eV": 2.245, "gap_change_eV": -0.038, "conduction_edge": {"shift_eV": -0.067, "weight_kept_percent": 95, "on_the_dopant_percent": 2.8}, "valence_edge": {"shift_eV": -0.029, "weight_kept_percent": 99, "on_the_dopant_percent": 3.4}, "next_valleys": [{"band": "conduction", "at": "L", "from_the_edge_when_undoped_eV": 0.23, "change_eV": 0.028}, {"band": "conduction", "at": "Γ", "from_the_edge_when_undoped_eV": 0.665, "change_eV": 0.093}], "free_electrons": {"with_the_dopant": {"fermi_level_above_the_conduction_edge_eV": 0.213, "fermi_level_above_the_valence_edge_eV": 2.42, "optical_mass_in_electron_masses": 0.438, "unscreened_plasma_energy_eV": 1.56}, "undoped_in_a_uniform_background": {"gap_change_eV": 0.0, "fermi_level_above_the_conduction_edge_eV": 0.211, "optical_mass_in_electron_masses": 0.441, "unscreened_plasma_energy_eV": 1.55}, "undoped_with_rigid_bands": {"fermi_level_above_the_conduction_edge_eV": 0.212, "optical_mass_in_electron_masses": 0.44, "unscreened_plasma_energy_eV": 1.55, "states_at_the_fermi_level_per_eV_cm3": 5.9e+21}}, "band_at_the_fermi_surface": {"slope_over_the_undoped_band's": 1.0, "at_each_pair_of_k_points": [1.01, 1.0, 1.0, 1.0], "with_only_the_seven_nearest_put_down_to_the_array": 1.0, "with_the_array's_own_slowing": 0.94, "weight_kept_percent": 92, "on_the_dopant_percent": 2.8, "mostly_in_its_shell": "d", "on_the_replaced_atom_when_undoped_percent": 1.2}, "scattering_potential_for_electrons_eV_ang3": 96.0}, "agreement": "The methods agree on the number of free carriers. At the undoped lattice the gap narrows in HSE06, r²SCAN, TASK and LAK. Against the rigid bands', the optical mass changes by no more than 8% in HSE06, r²SCAN, TASK and LAK."}, "run_times": ["PBEsol relaxation of a doped cell in VASP, 6 runs (64 atoms): 168 to 410 s each on 8 vCPUs (AMD EPYC, Intel Xeon).", "r²SCAN relaxation of a doped cell in VASP, 2 runs (64 atoms): 1,021 to 4,804 s each on 32 vCPUs (AMD EPYC, Intel Xeon).", "r²SCAN bands of the doped cell in VASP (64 atoms): 1,073 s on 32 vCPUs (Intel Xeon).", "r²SCAN stress of the doped cell in VASP (64 atoms): 1,072 s on 32 vCPUs (AMD EPYC).", "r²SCAN stress of the undoped cell in VASP (64 atoms): 1,033 s on 32 vCPUs (Intel Xeon).", "r²SCAN bands of the undoped cell in VASP (64 atoms): 984 s on 32 vCPUs (AMD EPYC).", "r²SCAN bands of the undoped cell with carriers in a uniform background in VASP (64 atoms): 1,163 s on 32 vCPUs (AMD EPYC).", "TASK bands of the doped cell in VASP (64 atoms): 2,092 s on 32 vCPUs (AMD EPYC).", "TASK bands of the undoped cell in VASP (64 atoms): 3,994 s on 32 vCPUs (AMD EPYC).", "TASK bands of the undoped cell with carriers in a uniform background in VASP (64 atoms): 3,231 s on 32 vCPUs (AMD EPYC).", "LAK bands of the doped cell in VASP (64 atoms): 981 s on 32 vCPUs (Intel Xeon).", "LAK bands of the undoped cell in VASP (64 atoms): 972 s on 32 vCPUs (AMD EPYC).", "LAK bands of the undoped cell with carriers in a uniform background in VASP (64 atoms): 1,326 s on 32 vCPUs (Intel Xeon).", "HSE06 bands of the doped cell in VASP (64 atoms): 4,392 s on 32 vCPUs (AMD EPYC).", "HSE06 bands of the undoped cell in VASP (64 atoms): 5,835 s on 32 vCPUs (AMD EPYC).", "HSE06 bands of the undoped cell with carriers in a uniform background in VASP (64 atoms): 5,178 s on 32 vCPUs (AMD EPYC)."]}